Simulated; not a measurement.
{"formula": "Rh2CrGa", "space_group": "Fm-3m", "property": "plasma frequency and Fermi velocity", "method": {"name": "r²SCAN", "program": "The DFT code and BoltzTraP2 26.3.1", "known_error": "In our tests on 28 metals, its plasma frequencies missed the measured ones by 13% in the median and were mostly too high, most of all in the magnets Fe and FeSn, at 1.7 and 2.6 times the measured."}, "notes": ["BoltzTraP2 interpolated the bands from 213 irreducible k-points. The sums over the Fermi surface are at 300 K, without spin–orbit coupling, averaged over magnetic domains. The plasma frequency is Drude's, unscreened. All electrons are taken to have one mean free path λ, which isn't calculated. Correlations that make electrons heavier are left out.", "These are the figures of the magnetic order that is given, and can change much with that order.", "The remaining notes are on the crystal's structure and ground state.", "r²SCAN can give a metal moments that are too large, or that the real one lacks, and can choose the wrong order."], "structure": {"cell": {"a": 6.018}, "sites": [["Rh", "8c", 0.25, 0.25, 0.25], ["Cr", "4a", 0, 0, 0], ["Ga", "4b", 0.5, 0.5, 0.5]], "relaxed_in": "r²SCAN", "starting_structure": "a calculated one from the Open Quantum Materials Database"}, "values": {"plasma_frequency_eV": 2.15, "rms_fermi_velocity_1e5_m_per_s": 1.67, "resistivity_times_mean_free_path_1e-16_ohm_m2": 19.6}, "ground_state": {"method": "r²SCAN", "program": "dft", "energy_above_hull_meV_per_atom": 0, "magnetic_order": "antiferromagnetic"}, "notes_on_the_results": {"notes": ["On their own k-mesh, these sums have 0.86 states per eV and atom at the Fermi level."]}, "run_times": {"this_property": ["r²SCAN single point with band energies, 3 runs (8 atoms, 864 k-points, spin-polarised): from 12 s (bands at 98 k-points) to 26 s (bands at 320 k-points) on 16 vCPUs (AMD EPYC), summing to 52 s.", "BoltzTraP2, band interpolation and Boltzmann transport, 2 runs (8 atoms, 14 bands): 5 s (98 irreducible k-points) and 6 s (213 irreducible k-points) on 4 vCPUs (AMD EPYC).", "Together these used 15 vCPU-minutes."]}}